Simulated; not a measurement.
{"formula": "BiAsSe3", "space_group": "R3m", "property": "Seebeck coefficient against doping and temperature", "of": {"carriers": "electrons"}, "method": {"name": "Boltzmann equation at a constant relaxation time, on r²SCAN's bands with spin–orbit coupling and without rVV10", "program": "The DFT code and BoltzTraP2 26.3.1", "known_error": "In our tests on 18 doped crystals with gaps under 1 eV in r²SCAN, it missed 76 measured coefficients by 24 μV/K in the median, and nine in ten by under 100. Our checks add no k-points between the lines that a note describes, so a value can occasionally be off by several times what they show, above all where many bands cross near an edge, as in a supercell."}, "notes": ["The undoped values hang on the gap, and the coefficient above all on the assumption that electrons and holes have the same relaxation time. At 300 K they hold only for a perfect crystal, since a real one's defects can outnumber so few carriers.", "Each mass is that of one parabolic band with as many electrons and the same conductivity or Seebeck coefficient. Those are of the electrons alone, and count the undoped crystal's own among them.", "The values without an axis are for grains of all orientations side by side.", "While one sign of carrier conducts, the coefficient depends on how the relaxation time changes with energy, and not on its length. The second set of values has scattering in proportion to the density of states, which in doped crystals missed measurements by more, nearly always falling short, and sometimes had the wrong sign.", "Doping only moves the Fermi level in the static crystal's bands, which is crude at 10²¹ per cm³. Phonon drag and polarons are left out, and whether the crystal can be so doped or so heated isn't calculated.", "The remaining notes are on the crystal's structure and ground state.", "The ground state's two gaps alone don't show whether spin–orbit coupling has inverted the bands.", "Without spin–orbit coupling, the gap in r²SCAN+rVV10 of a compound of Pb, Bi or Po can be far wider than the real one, as it is in PbTe and Bi₂Te₃.", "With spin–orbit coupling a gap in r²SCAN+rVV10 is usually too narrow, unless the bands are inverted, so it needn't be nearer the real one than the gap without."], "caution": "Some of these results are doubtful; see the notes after them.", "structure": {"cell": {"a": 3.954, "c": 28.77}, "sites": [["Bi", "3a", 0, 0, 0], ["As", "3a", 0, 0, 0.2044], ["Se", "3a", 0, 0, 0.3912], ["Se", "3a", 0, 0, 0.5966], ["Se", "3a", 0, 0, 0.8237]], "relaxed_in": "r²SCAN+rVV10", "starting_structure": "a calculated one, made by putting other elements into a structure from the Materials Project or the Crystallography Open Database and relaxing it with the learned potential PET-OMat"}, "values": {"net_doping_per_cm3": [1e+18, 1e+19, 1e+20, 1e+21], "seebeck_coefficient_microvolt_per_K": {"300 K": [-310, -135, -62, null], "600 K": [-168, -227, -117, null], "900 K": [-59, -166, -168, null]}, "seebeck_coefficient_with_scattering_by_density_of_states_microvolt_per_K": {"300 K": [-271, -87, 12, null], "600 K": [-269, -150, -19, null], "900 K": [-188, -166, -54, null]}, "seebeck_coefficient_by_axis_microvolt_per_K": {"a": {"300 K": [null, -140, -63, null], "600 K": [-200, -233, -118, null], "900 K": [-97, -187, -166, null]}, "c": {"300 K": [-280, -103, -46, null], "600 K": [24, -176, -114, null], "900 K": [158, -3, -195, null]}}, "conductivity_over_relaxation_time_1e18_per_ohm_m_s": {"300 K": [null, 1.1, 8.2, null], "600 K": [0.24, 1.0, 7.8, null], "900 K": [1.1, 1.5, 7.3, null]}, "conductivity_over_relaxation_time_by_axis_1e18_per_ohm_m_s": {"a": {"300 K": [null, 1.5, 12, null], "600 K": [0.31, 1.4, 11, null], "900 K": [1.5, 1.9, 10, null]}, "c": {"300 K": [0.052, 0.42, 1.6, null], "600 K": [0.1, 0.32, 1.7, null], "900 K": [0.5, 0.51, 1.8, null]}}, "undoped_seebeck_coefficient_microvolt_per_K": {"300 K": null, "600 K": -52, "900 K": -42}, "undoped_seebeck_coefficient_with_scattering_by_density_of_states_microvolt_per_K": {"300 K": -486, "600 K": -279, "900 K": -190}, "undoped_seebeck_coefficient_by_axis_microvolt_per_K": {"a": {"300 K": null, "600 K": -96, "900 K": -81}, "c": {"300 K": null, "600 K": 171, "900 K": 177}}, "undoped_conductivity_over_relaxation_time_1e18_per_ohm_m_s": {"300 K": 0.0027, "600 K": 0.2, "900 K": 1.1}, "undoped_conductivity_over_relaxation_time_by_axis_1e18_per_ohm_m_s": {"a": {"300 K": null, "600 K": 0.25, "900 K": 1.4}, "c": {"300 K": 0.0016, "600 K": 0.1, "900 K": 0.51}}, "undoped_carriers_of_each_sign_per_cm3": {"300 K": 1.5e+16, "600 K": 1.3e+18, "900 K": 8.6e+18}, "fermi_level_above_the_conduction_band_bottom_eV": {"300 K": [-0.03, 0.05, 0.23, null], "600 K": [-0.09, 0.01, 0.21, null], "900 K": [-0.07, -0.03, 0.17, null]}, "conductivity_mass_in_electron_masses": {"300 K": [null, 0.25, 0.34, null], "600 K": [0.28, 0.28, 0.36, null], "900 K": [0.33, 0.33, 0.39, null]}, "seebeck_mass_in_electron_masses": {"300 K": [0.24, 0.24, 0.45, null], "600 K": [0.29, 0.3, 0.47, null], "900 K": [0.39, 0.4, 0.53, null]}, "highest_power_factor_over_relaxation_time_1e10_W_per_m_K2_s": {"300 K": null, "600 K": 19, "900 K": 42}, "doping_at_that_power_factor_per_cm3": {"300 K": null, "600 K": 7e+20, "900 K": 8e+20}, "seebeck_coefficient_at_that_power_factor_microvolt_per_K": {"300 K": null, "600 K": -69, "900 K": -98}, "with_a_coefficient_of_at_least_100_microvolt_per_K": {"highest_power_factor_over_relaxation_time_1e10_W_per_m_K2_s": {"300 K": null, "600 K": 12, "900 K": 40}, "doping_at_that_power_factor_per_cm3": {"300 K": null, "600 K": 2e+20, "900 K": 7e+20}, "seebeck_coefficient_at_that_power_factor_microvolt_per_K": {"300 K": null, "600 K": -100, "900 K": -101}}, "gap_of_these_bands_eV": 0.32}, "ground_state": {"method": "r²SCAN+rVV10", "program": "dft", "energy_above_hull_meV_per_atom": 53, "magnetic_order": "none"}, "notes_on_the_results": {"notes": ["The undoped crystal's own electrons and holes change the coefficient by 10 μV/K or more up to 10¹⁸ per cm³ at 600 K and up to 10¹⁹ at 900 K, and the second set's often at heavier doping and lower temperature too. Those values hang on the gap, and on giving electrons and holes the same relaxation time. r²SCAN usually makes a gap too narrow. HSE06 gives these bands a gap of 0.46 eV.", "The bands have a gap of 0.32 eV, against a gap of 0.60 eV without spin–orbit coupling.", "Within 0.3 eV of their bottom, the conduction bands have minima at a point near k = (0.01, 0.01, 0) (one valley, in one spin–orbit branch). Here k is in the reciprocal axes of the conventional cell. Valleys with a barrier of under 15 meV between them count as one. Where the coupling parts the spins, a valley that is named for a point may lie beside it. Where two bands cross, the interpolation can make the crossing look like a valley.", "The sums count the calculated bands' states within 1.2 eV of the band edges, with BoltzTraP2's limit on the Fermi function's argument (fd._FD_XMAX) set to 60. For the second set, our script finds the mean squared velocity at each energy in bins of 0.005 meV, on up to eight randomly shifted k-meshes.", "BoltzTraP2 interpolated the bands from 1,888 k-points that symmetry leaves distinct, and misses further points near the edges by about 1 meV. The crystal's lattice planes lie up to 9.6 Å apart, so each k-point near a band edge was put on a line of 16 across the zone, at right angles to those planes. As a check, the sums were repeated with lines of half as many, and with a Fourier series that is smoother from one line to the next, each time with other random shifts. That changes the given tables of Seebeck coefficients and conductivities by 5% or less, with a coefficient's size taken as at least 86 μV/K and at most 500. Any that it changes by over 5%, or doesn't give, is null, as is an axis's coefficient wherever its conductivity is. So is any mass or power factor that rests on one, or itself changes by over 10%, or whose best doping isn't settled.", "A Seebeck coefficient is also null where the Fermi level would lie over 0.5 eV beyond the gap, which wasn't calculated.", "The highest power factor is sought among the dopings of 10¹⁷ to 10²¹ per cm³ that give the coefficient the carriers' own sign, and leave the Fermi level within 0.5 eV of the gap. At 600 and 900 K it is still rising at one of those limits. At 600 and 900 K its coefficient is under 100 μV/K in size, so the carriers' own conduction of heat would leave a poor thermoelectric."]}, "run_times": {"this_property": ["r²SCAN single point (5 atoms, 100 k-points): 7 s on 4 vCPUs (Intel Xeon Platinum 8259CL).", "r²SCAN single point (5 atoms, 392 k-points): 14 s on 4 vCPUs (AMD EPYC).", "r²SCAN single point with band energies, 2 runs (5 atoms, 242 k-points): 11 s (bands at 15 k-points) and 18 s (bands at 104 k-points) on 4 vCPUs (AMD EPYC).", "r²SCAN+SOC single point with band energies, 3 runs (5 atoms, 169 k-points): from 13 s (bands at 48 k-points) to 23 s (bands at 160 k-points) on 16 vCPUs (AMD EPYC), summing to 53 s.", "r²SCAN+SOC single point with band energies (5 atoms, 169 k-points, bands at 16 k-points): 22 s on 4 vCPUs (AMD EPYC).", "r²SCAN+SOC single point with band energies, 7 runs (5 atoms, 169 k-points): from 1.9 min to 4.1 min (both of those: bands at 221 k-points) on 4 vCPUs (Intel Xeon), summing to 23 min.", "BoltzTraP2, band interpolation and Boltzmann transport, 3 runs (5 atoms, 12 bands): from 60 s to 1.7 min (both of those: 1,888 irreducible k-points) on 4 vCPUs (AMD EPYC), summing to 3.7 min.", "BoltzTraP2, band interpolation and search for valleys (5 atoms, 12 bands, 345 irreducible k-points): 25 s on 4 vCPUs (AMD EPYC).", "Together these used 2.1 vCPU-hours."]}}